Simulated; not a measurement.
{"formula": "MgCoRhSi", "space_group": "F-43m", "property": "relaxed structure and formation energy", "method": {"name": "r²SCAN", "program": "dft", "known_error": "On magnetic metals in our tests, it missed measured formation enthalpies by 0.08 eV per atom and volumes by 2% on average. Its competing phases and elements may have used any of our builds. Put on one zero, their energies agreed within 0.13 meV per atom in nine of ten, but about one magnetic run in fifty ended in another state."}, "notes": ["A learned potential took the relaxation's first steps, and DFT finished it. No distortion of lower symmetry was looked for, except any that an order of spins or orbitals brings, so the crystal may be unstable against one.", "The hull is built from a list of measured and predicted phases of these elements, in the same method. Most of those were relaxed by a learned potential and then loosely by DFT, which in a few left the potential's cell as it was.", "In our tests the cohesive energies of 22 transition metals missed by 0.4 eV per atom on average, and a compound carries its elements' errors in proportion.", "The states at the Fermi level are averaged over about 0.1 eV.", "Our list of phases has no other structure of this formula, so none was compared.", "r²SCAN puts the magnetic metals Cr, Fe and Co too low in energy beside many of their compounds, so one that has been made can seem unstable, most of all where that element is among its competing phases. In our tests, the formation energies of CoSb, Co₂P, Zr₂Co, HfCo₂, FeGe, FeSi and Cr₃Si lay about 0.1 to 0.2 eV per atom above measured ones, but those of Pt's alloys with Cr or Fe (CrPt₃, FePt, FePt₃ and Fe₃Pt) lay about as far below.", "r²SCAN can give a metal moments that are too large, or that the real one lacks, and can choose the wrong order."], "values": {"formation_energy_eV_per_atom": -0.486, "energy_above_hull_meV_per_atom": 73, "cohesive_energy_eV_per_atom": 4.62, "band_gap_eV": 0.0, "states_at_fermi_level_per_eV_per_atom": 0.26, "unenhanced_sommerfeld_coefficient_mJ_per_K2_per_mol_of_atoms": 0.62, "density_g_per_cm3": 7.15, "volume_Å3_per_atom": 12.44, "magnetic_order": "antiferromagnetic", "kind_of_order_is_decided_in_this_method": true, "net_moment_μB_per_formula_unit": 0.0, "dimensions_of_bonding": 3, "is_polar": false, "nearest_neighbours_Å": {"Co–Si": 2.53, "Mg–Co": 2.53, "Mg–Rh": 2.53}, "neighbours": {"Mg": "4 Co at 2.53 Å, 4 Rh at 2.53 Å and 6 Si at 2.92 Å", "Co": "4 Mg at 2.53 Å, 4 Si at 2.53 Å and 6 Rh at 2.92 Å", "Rh": "4 Mg at 2.53 Å, 4 Si at 2.53 Å and 6 Co at 2.92 Å", "Si": "4 Co at 2.53 Å, 4 Rh at 2.53 Å and 6 Mg at 2.92 Å"}, "lowest_mixture_of_other_formulas": [{"formula": "MgRhSi", "space_group": "Pnma", "share_of_atoms": 0.75, "formation_energy_eV_per_atom": -0.745, "structure_is_from": "OQMD"}, {"formula": "Co", "share_of_atoms": 0.25}], "energy_above_that_mixture_meV_per_atom": 73}, "structure": {"cell": {"a": 5.839}, "sites": [["Mg", "4a", 0, 0, 0], ["Co", "4c", 0.25, 0.25, 0.25], ["Rh", "4d", 0.75, 0.75, 0.75], ["Si", "4b", 0.5, 0.5, 0.5]], "relaxed_in": "r²SCAN", "before_relaxation": {"source": "a calculated one from the Open Quantum Materials Database", "space_group": "F-43m", "cell": {"a": 5.876}, "sites": [["Mg", "4a", 0, 0, 0], ["Co", "4c", 0.25, 0.25, 0.25], ["Rh", "4d", 0.75, 0.75, 0.75], ["Si", "4b", 0.5, 0.5, 0.5]]}}, "notes_on_the_results": {"notes": ["The formation energy is relative to hcp Mg, ferromagnetic fcc Co (lower in r²SCAN than its usual form), fcc Rh and diamond Si.", "Its electrons could fill whole bands, but these overlap the next by at least 1.65 eV."]}, "run_times": {"relaxation_and_ground_state": ["The learned potential PET-OMat, first guess at the structure, which DFT may not use (4 atoms): 7 s on 4 vCPUs (AMD EPYC).", "r²SCAN single point, 8 runs: from 6 s (4 atoms, 6×6×6 k-mesh, spin-polarised) to 38 s (16 atoms, 216 k-points, spin-polarised, light settings) on 4 vCPUs (AMD EPYC), summing to 2.1 min.", "r²SCAN single point, 2 runs (spin-polarised): 16 s (8 atoms, 2,048 k-points) and 33 s (16 atoms, 1,024 k-points) on 16 vCPUs (AMD EPYC).", "r²SCAN relaxation (4 atoms, 9×9×9 k-mesh, spin-polarised, 4 steps): 10 s on 4 vCPUs (AMD EPYC).", "r²SCAN relaxation, 3 runs (spin-polarised): from 10 s (4 atoms, 16×16×16 k-mesh, 4 steps) to 19 s (16 atoms, 200 k-points, 5 steps) on 16 vCPUs (AMD EPYC), summing to 40 s.", "r²SCAN single point (8 atoms, 432 k-points, spin-polarised, light settings): 38 s on 4 vCPUs (AMD EPYC).", "r²SCAN single point with band energies (8 atoms, 2,048 k-points, bands at 207 k-points, spin-polarised): 23 s on 16 vCPUs (AMD EPYC).", "Together these used 42 vCPU-minutes."]}}